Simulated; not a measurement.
{"material": "CoSi₂ on AlGaAs₂(001)", "family": "semiconductors under one contact", "design": {"semiconductor": "AlGaAs2", "face": "(001)", "contact": "CoSi2"}, "name": "CoSi₂ on AlGaAs₂(001)", "semiconductor": "AlGaAs2", "semiconductor_face": "(001)", "contact": "CoSi2", "contact_structure": "fluorite type", "contact_space_group": "Fm-3m", "spin": "none, so any magnetic order is left out", "terminating_element": null, "segregated_element": null, "method": "Periodic cells of alternating semiconductor and contact, each with two interfaces and its own orientation of the contact, which takes the strain. The learned potential PET-MAD chose each cell's endings and arrangement. Our DFT code then relaxed all but the semiconductor's middle in r²SCAN (PAW, 480 eV). A barrier joins r²SCAN's Fermi level to the bulk's HSE06 band edges through the electrostatic potential in that middle, with spin–orbit coupling in the valence edge. It and the interface energy are means of the cell's two interfaces. The interface energy is against the bulk semiconductor and the strained contact, whose strain energy is the learned potential's, at the chemical potentials given, which are in the middle of any range that is left free, and against the pure element for any added atoms. That with no reservoir has each cell at the potentials that favour it least, of those that the two crystals allow with the difference between the two mixed elements held as given. A relaxation has settled once its forces are under 0.12 eV/Å and the next step promises under 0.03 eV, or once they are under 0.35 eV/Å and two steps have gained under 0.03 eV.", "check_against_measurements": {"summary": "The calculated electron barriers were compared with 84 published values, for cleanly laid metals and a few silicides on 16 semiconductors, and their difference between two semiconductors under one contact was 0.42 eV off (root mean square), or 0.38 eV without two partly finished cases. Diamond, SiC, GaN and ZnO were then set aside, as their barriers had been 0.6 to 1.2 eV off in separate checks of changing the contact, and on the other eleven it was 0.30 eV off, against 0.58 eV for predicting none, with barriers that were 0.16 eV too low on average, and nearly 0.4 eV on ZnS, ZnTe and CdTe. The difference between two contacts on one III–V crystal was worse than predicting none, and so was that between two nitrides or other such compounds on Si or Ge. On Ge, counting a later comparison, six of the seven contacts that were calculated under 0.35 eV measure 0.49 to 0.60. The ordered alloys, InAs, GaSb, AlSb, AlP, BP, BAs, BeTe, CdSe, the polar faces of CdS, compound contacts on any of these but Si and Ge, hole barriers, interface energies and the effect of changing the face are unchecked.", "properties": {"electron barrier": {"bar": "missed, with an error in a change of 0.42 eV, against a bar of 0.40 and 1.50 for predicting no change, once two partly finished cases are counted", "least_change_taken_as_resolved": "0.45 eV"}}, "failed": {"a barrier's change between two contacts on one III–V crystal": "an error in a change of 0.22 eV, against a bar of 0.40 and 0.17 for predicting no change", "a barrier's change between two nitrides or other such compounds on Si or Ge": "an error in a change of 0.36 eV, against a bar of 0.40 and 0.26 for predicting no change"}}, "notes": ["arsenic's chemical potential is against its layers as r²SCAN relaxed them, which lie much further apart than in grey arsenic", "every interface is clean and at 0 K; the search lets the outer 3 to 4 Å of each crystal mix, which for a reactive metal can take up most or all of the contact, as that may be only 11 Å thick", "the search is short and can miss the lowest arrangement, and the barriers have no image lowering or band bending", "the k-mesh is shifted to leave out the zone's centre, so states at a band's very edge aren't sampled; a negative barrier means that the Fermi level lies in the band, and its size is rough", "VASP supplied the band edges' small steps from the k-mesh to the true extrema, and the spin–orbit shift", "the two mixed elements' chemical potentials differ as the energies of formation of AlAs and GaAs do, or as nearly as the contact allows", "AlGaAs₂ is an ordered crystal, which stands for the alloy with equal parts", "a parent compound's calculated gap is 0.2 to 0.4 eV too narrow, so this crystal's is probably narrower than the real alloy's"], "caution": "Some of these results are doubtful; see the notes after them.", "electron_barrier_eV": 1.0, "hole_barrier_eV": 0.73, "hse06_band_gap_eV": 1.74, "interface_energy_J_per_m2": 1.59, "interface_energy_with_no_reservoir_J_per_m2": 1.96, "values_are": "means over the cells", "cells_without_a_result": 0, "barrier_standard_error_eV": 0.07, "barrier_standard_error_is": "from the 0.14 eV by which such a contact's cells usually scatter", "chemical_potentials_against_the_elements_eV": {"Al": -0.79, "Ga": -0.45, "As": -0.45, "Co": -0.62, "Si": -0.31}, "cells": [{"contact_face": "(110)", "contact_strains_percent": [6.8, 0.7], "area_angstrom2": 64.5, "formula": "Al16As36Co24Ga16Si48", "electron_barrier_eV": 0.96, "hole_barrier_eV": 0.78, "interface_energy_J_per_m2": 1.52, "k_mesh": [6, 2, 1], "largest_force_eV_per_angstrom": 0.088, "relaxation_settled": true, "thickest_mixed_layer_angstrom": 0.0, "contact_atoms": 72, "contact_atoms_over_3.6_angstrom_from_the_semiconductors": 50, "structure_from_the_learned_potential": {"lattice_angstrom": [[4.015, 4.015, 0.0], [-8.029, 8.029, 0.0], [2.665, 1.324, 38.959]], "species": ["Si", "Si", "Si", "Si", "Co", "Co", "Co", "Si", "Si", "Co", "Co", "Si", "Si", "Si", "Si", "Si", "Si", "Co", "As", "As", "As", "As", "Al", "Al", "Al", "Al", "As", "As", "As", "As", "Ga", "Ga", "Ga", "Ga", "As", "As", "As", "As", "Al", "Al", "Al", "Al", "As", "As", "As", "As", "Ga", "Ga", "Ga", "Ga", "As", "As", "As", "As", "Al", "Al", "Al", "Al", "As", "As", "As", "As", "Ga", "Ga", "Ga", "Ga", "As", "As", "As", "As", "Al", "Al", "Al", "Al", "As", "As", "As", "As", "Ga", "Ga", "Ga", "Ga", "As", "As", "As", "As", "Co", "Si", "Si", "Si", "Si", "Si", "Si", "Co", "Co", "Si", "Si", "Co", "Co", "Co", "Si", "Si", "Si", "Si", "Co", "Co", "Co", "Si", "Si", "Si", "Si", "Si", "Si", "Co", "Co", "Co", "Si", "Si", "Si", "Si", "Si", "Si", "Co", "Co", "Co", "Si", "Si", "Si", "Si", "Si", "Si", "Co", "Co", "Co", "Si", "Si", "Si", "Si", "Si", "Si"], "cartesian_positions_angstrom": [[-4.283, 10.456, -15.05], [-3.745, 5.619, -15.053], [-6.409, 8.326, -15.047], [-1.62, 7.746, -15.048], [-2.007, 10.044, -14.994], [0.679, 7.316, -14.918], [-0.68, 0.728, -14.917], [1.01, 4.985, -14.901], [-1.009, 3.062, -14.901], [-5.312, 9.365, -13.356], [-2.716, 6.704, -13.359], [-4.919, 7.136, -13.332], [-3.108, 8.932, -13.335], [-0.467, 6.31, -13.262], [2.356, 3.577, -13.26], [0.472, 1.739, -13.267], [-2.354, 4.466, -13.261], [0.001, 4.02, -12.928], [-1.598, 7.869, -11.485], [-6.424, 8.194, -11.486], [1.627, 4.085, -11.151], [-1.626, 3.96, -11.149], [-2.003, 10.045, -10.191], [-1.979, 6.042, -9.896], [-6.05, 10.03, -9.9], [-2.005, 2.015, -9.775], [-4.065, 6.032, -8.619], [-3.962, 10.035, -8.623], [-0.017, 6.066, -8.423], [0.02, 1.971, -8.424], [-4.013, 8.035, -7.165], [-4.041, 4.074, -7.075], [-3.984, 11.992, -7.076], [0.002, 4.019, -7.046], [-2.038, 8.037, -5.678], [-5.988, 8.023, -5.678], [2.028, 4.001, -5.661], [-2.023, 4.029, -5.661], [-2.007, 6.022, -4.256], [-2.007, 10.037, -4.256], [2.007, 2.007, -4.256], [2.007, 6.022, -4.256], [0.0, 6.022, -2.844], [-4.015, 6.022, -2.844], [-4.015, 10.037, -2.844], [0.0, 2.007, -2.844], [0.0, 8.029, -1.422], [-4.015, 8.029, -1.422], [0.0, 0.0, -1.422], [0.0, 4.015, -1.422], [-2.007, 8.029, 0.0], [-6.022, 8.029, 0.0], [2.007, 4.015, 0.0], [-2.007, 4.015, 0.0], [-2.007, 6.022, 1.411], [-2.007, 10.037, 1.411], [2.007, 2.007, 1.411], [2.007, 6.022, 1.411], [0.0, 6.022, 2.822], [-4.015, 6.022, 2.822], [-4.015, 10.037, 2.822], [0.0, 2.007, 2.822], [0.0, 8.029, 4.245], [-4.015, 8.029, 4.245], [0.0, 0.0, 4.245], [0.0, 4.015, 4.245], [-1.999, 8.001, 5.686], [-6.005, 8.009, 5.665], [1.991, 4.027, 5.664], [-2.015, 4.037, 5.685], [2.008, 2.003, 7.032], [1.936, 6.038, 7.068], [-5.955, 5.998, 7.072], [-2.01, 6.019, 7.149], [-0.043, 2.001, 8.388], [-3.978, 10.026, 8.395], [-0.016, 6.062, 8.612], [-4.002, 5.964, 8.614], [4.012, 4.009, 9.78], [-0.008, 3.963, 9.866], [-4.011, 8.058, 9.874], [0.0, 8.017, 10.203], [2.058, 3.625, 11.154], [-6.082, 8.406, 11.156], [-1.796, 3.605, 11.505], [-2.218, 8.437, 11.508], [2.0, 2.003, 12.914], [-0.29, 2.471, 13.257], [1.549, 4.365, 13.262], [-3.748, 9.572, 13.264], [-5.584, 7.677, 13.27], [-1.12, 6.923, 13.358], [-2.911, 5.125, 13.365], [-3.342, 7.322, 13.379], [-0.694, 4.725, 13.382], [2.957, 3.012, 14.905], [-6.994, 9.03, 14.905], [-1.294, 1.322, 14.922], [-2.741, 10.718, 14.926], [-0.011, 8.031, 15.009], [-2.306, 8.423, 15.062], [-1.73, 3.617, 15.059], [-4.443, 6.288, 15.064], [0.411, 5.759, 15.063], [1.996, 2.004, 16.76], [-0.665, 4.668, 16.826], [-3.373, 7.372, 16.833], [-1.065, 6.976, 16.836], [-3.735, 9.691, 16.793], [1.656, 4.308, 16.784], [-5.693, 7.732, 16.79], [-0.299, 2.354, 16.789], [-2.967, 5.066, 16.837], [2.674, 5.341, 18.587], [-0.009, 8.023, 18.609], [-2.702, 10.715, 18.603], [-4.436, 6.294, 18.595], [0.953, 0.97, 18.58], [-1.73, 3.608, 18.595], [3.034, 3.048, 18.58], [0.398, 5.736, 18.597], [-2.295, 8.436, 18.595], [-0.67, 4.668, 20.364], [-3.361, 7.359, 20.352], [1.984, 2.013, 20.379], [-3.764, 9.65, 20.371], [1.63, 4.306, 20.388], [-1.075, 6.949, 20.37], [-0.305, 2.372, 20.389], [-2.949, 5.071, 20.372], [-5.646, 7.765, 20.371], [-0.001, 8.01, 22.132], [-2.7, 10.713, 22.136], [2.663, 5.349, 22.204], [0.953, 0.99, 22.183], [-1.696, 3.634, 22.175], [-4.405, 6.304, 22.133], [0.361, 5.689, 22.178], [-2.308, 8.408, 22.132], [3.017, 3.051, 22.179]]}, "structure_relaxed_in_r2scan": {"lattice_angstrom": [[4.015, 4.015, 0.0], [-8.029, 8.029, 0.0], [2.661, 1.34, 39.034]], "species": ["Si", "Si", "Si", "Si", "Co", "Co", "Co", "Si", "Si", "Co", "Co", "Si", "Si", "Si", "Si", "Si", "Si", "Co", "As", "As", "As", "As", "Al", "Al", "Al", "Al", "As", "As", "As", "As", "Ga", "Ga", "Ga", "Ga", "As", "As", "As", "As", "Al", "Al", "Al", "Al", "As", "As", "As", "As", "Ga", "Ga", "Ga", "Ga", "As", "As", "As", "As", "Al", "Al", "Al", "Al", "As", "As", "As", "As", "Ga", "Ga", "Ga", "Ga", "As", "As", "As", "As", "Al", "Al", "Al", "Al", "As", "As", "As", "As", "Ga", "Ga", "Ga", "Ga", "As", "As", "As", "As", "Co", "Si", "Si", "Si", "Si", "Si", "Si", "Co", "Co", "Si", "Si", "Co", "Co", "Co", "Si", "Si", "Si", "Si", "Co", "Co", "Co", "Si", "Si", "Si", "Si", "Si", "Si", "Co", "Co", "Co", "Si", "Si", "Si", "Si", "Si", "Si", "Co", "Co", "Co", "Si", "Si", "Si", "Si", "Si", "Si", "Co", "Co", "Co", "Si", "Si", "Si", "Si", "Si", "Si"], "cartesian_positions_angstrom": [[-4.305, 10.426, -15.03], [-3.724, 5.643, -15.031], [-6.39, 8.332, -15.043], [-1.646, 7.728, -15.041], [-2.009, 10.039, -14.974], [0.671, 7.324, -14.913], [-0.673, 0.711, -14.917], [0.995, 4.976, -14.89], [-0.997, 3.06, -14.891], [-5.333, 9.36, -13.335], [-2.705, 6.708, -13.328], [-4.916, 7.12, -13.285], [-3.121, 8.947, -13.286], [-0.442, 6.319, -13.211], [2.336, 3.564, -13.259], [0.436, 1.723, -13.215], [-2.336, 4.474, -13.26], [-0.004, 4.019, -12.902], [-1.576, 7.894, -11.467], [-6.46, 8.17, -11.47], [1.656, 4.059, -11.127], [-1.663, 3.98, -11.126], [-2.006, 10.042, -10.174], [-1.989, 6.064, -9.895], [-6.043, 10.002, -9.899], [-2.01, 2.011, -9.785], [-4.071, 6.037, -8.609], [-3.961, 10.026, -8.612], [-0.02, 6.062, -8.42], [0.019, 1.971, -8.422], [-4.015, 8.032, -7.156], [-4.038, 4.069, -7.076], [-3.993, 11.993, -7.078], [-0.0, 4.016, -7.047], [-2.036, 8.037, -5.678], [-5.996, 8.022, -5.679], [2.024, 4.001, -5.66], [-2.024, 4.029, -5.66], [-2.007, 6.022, -4.256], [-2.007, 10.037, -4.256], [2.007, 2.007, -4.256], [2.007, 6.022, -4.256], [0.0, 6.022, -2.844], [-4.015, 6.022, -2.844], [-4.015, 10.037, -2.844], [0.0, 2.007, -2.844], [0.0, 8.029, -1.422], [-4.015, 8.029, -1.422], [0.0, 0.0, -1.422], [0.0, 4.015, -1.422], [-2.007, 8.029, 0.0], [-6.022, 8.029, 0.0], [2.007, 4.015, 0.0], [-2.007, 4.015, 0.0], [-2.007, 6.022, 1.411], [-2.007, 10.037, 1.411], [2.007, 2.007, 1.411], [2.007, 6.022, 1.411], [0.0, 6.022, 2.822], [-4.015, 6.022, 2.822], [-4.015, 10.037, 2.822], [0.0, 2.007, 2.822], [0.0, 8.029, 4.245], [-4.015, 8.029, 4.245], [0.0, 0.0, 4.245], [0.0, 4.015, 4.245], [-2.0, 8.006, 5.674], [-6.007, 8.013, 5.654], [1.991, 4.027, 5.655], [-2.015, 4.035, 5.674], [2.005, 2.005, 7.033], [1.947, 6.036, 7.065], [-5.966, 6.004, 7.064], [-2.009, 6.02, 7.133], [-0.04, 2.01, 8.39], [-3.979, 10.028, 8.389], [-0.018, 6.06, 8.587], [-4.001, 5.978, 8.586], [4.012, 4.011, 9.779], [-0.039, 3.98, 9.871], [-3.982, 8.057, 9.869], [-0.002, 8.028, 10.145], [2.04, 3.659, 11.125], [-6.061, 8.378, 11.123], [-1.842, 3.56, 11.474], [-2.18, 8.475, 11.473], [2.002, 2.003, 12.888], [-0.292, 2.439, 13.204], [1.546, 4.35, 13.254], [-3.731, 9.595, 13.202], [-5.574, 7.691, 13.256], [-1.103, 6.911, 13.296], [-2.925, 5.122, 13.294], [-3.336, 7.331, 13.331], [-0.692, 4.702, 13.339], [2.954, 2.997, 14.884], [-6.984, 9.041, 14.885], [-1.301, 1.332, 14.914], [-2.729, 10.706, 14.912], [-0.008, 8.026, 14.979], [-2.32, 8.393, 15.043], [-1.716, 3.64, 15.044], [-4.41, 6.309, 15.032], [0.384, 5.733, 15.032], [2.0, 2.006, 16.746], [-0.662, 4.675, 16.822], [-3.372, 7.367, 16.825], [-1.048, 6.995, 16.816], [-3.717, 9.698, 16.776], [1.678, 4.332, 16.78], [-5.707, 7.714, 16.775], [-0.32, 2.341, 16.78], [-2.985, 5.044, 16.816], [2.674, 5.351, 18.629], [-0.009, 8.027, 18.632], [-2.7, 10.714, 18.621], [-4.412, 6.317, 18.614], [0.974, 0.99, 18.59], [-1.713, 3.634, 18.616], [3.013, 3.038, 18.586], [0.374, 5.719, 18.62], [-2.317, 8.409, 18.614], [-0.676, 4.674, 20.414], [-3.361, 7.364, 20.401], [1.992, 2.019, 20.407], [-3.74, 9.673, 20.417], [1.645, 4.332, 20.444], [-1.055, 6.977, 20.419], [-0.322, 2.358, 20.448], [-2.981, 5.057, 20.418], [-5.668, 7.748, 20.414], [-0.007, 8.018, 22.207], [-2.698, 10.723, 22.209], [2.662, 5.359, 22.286], [0.972, 1.018, 22.252], [-1.692, 3.658, 22.258], [-4.39, 6.327, 22.218], [0.34, 5.684, 22.257], [-2.331, 8.4, 22.219], [2.999, 3.04, 22.256]]}}, {"contact_face": "(110)", "contact_strains_percent": [1.3, -4.5], "area_angstrom2": 96.7, "formula": "Al24As45Co36Ga24Si69", "electron_barrier_eV": 1.02, "hole_barrier_eV": 0.72, "interface_energy_J_per_m2": 1.68, "k_mesh": [4, 4, 1], "largest_force_eV_per_angstrom": 0.077, "relaxation_settled": true, "thickest_mixed_layer_angstrom": 0.0, "contact_atoms": 105, "contact_atoms_over_3.6_angstrom_from_the_semiconductors": 72, "structure_from_the_learned_potential": {"lattice_angstrom": [[4.015, 8.029, 0.0], [-8.029, 8.029, 0.0], [2.144, 3.257, 35.749]], "species": ["Si", "Si", "Si", "Co", "Si", "Co", "Si", "Si", "Si", "Si", "Si", "Co", "Si", "Co", "Co", "Si", "Co", "Si", "Si", "Si", "Si", "Co", "Si", "Co", "Co", "Si", "Si", "Co", "Si", "Co", "As", "As", "As", "Al", "Al", "Al", "Al", "Al", "Al", "As", "As", "As", "As", "As", "As", "Ga", "Ga", "Ga", "Ga", "Ga", "Ga", "As", "As", "As", "As", "As", "As", "Al", "Al", "Al", "Al", "Al", "Al", "As", "As", "As", "As", "As", "As", "Ga", "Ga", "Ga", "Ga", "Ga", "Ga", "As", "As", "As", "As", "As", "As", "Al", "Al", "Al", "Al", "Al", "Al", "As", "As", "As", "As", "As", "As", "Ga", "Ga", "Ga", "Ga", "Ga", "Ga", "As", "As", "As", "As", "As", "As", "Al", "Al", "Al", "Al", "Al", "Al", "As", "As", "As", "As", "As", "As", "Ga", "Ga", "Ga", "Ga", "Ga", "Ga", "Co", "Si", "Si", "Co", "Co", "Co", "Co", "Si", "Si", "Si", "Si", "Si", "Si", "Si", "Si", "Si", "Si", "Si", "Si", "Si", "Si", "Si", "Si", "Si", "Si", "Co", "Co", "Co", "Co", "Co", "Co", "Co", "Co", "Co", "Co", "Si", "Si", "Si", "Si", "Si", "Si", "Si", "Si", "Si", "Si", "Co", "Co", "Co", "Co", "Co", "Si", "Si", "Si", "Si", "Si", "Si", "Si", "Si", "Si", "Si", "Co", "Co", "Co", "Co", "Co", "Si", "Si", "Si", "Si", "Si", "Si", "Si", "Si", "Si", "Si"], "cartesian_positions_angstrom": [[-4.367, 9.186, -14.348], [-3.101, 6.73, -14.277], [-3.572, 15.555, -14.384], [-5.386, 7.186, -14.14], [-0.666, 1.879, -14.274], [0.244, 4.004, -14.258], [1.305, 6.038, -14.233], [-1.983, 4.447, -14.225], [-5.554, 11.454, -14.27], [0.137, 8.337, -14.155], [-2.313, 13.13, -14.137], [-2.121, 8.785, -14.142], [-1.148, 10.816, -14.122], [1.11, 10.399, -14.082], [-4.535, 13.47, -14.17], [-0.309, 5.23, -12.445], [-3.722, 7.917, -12.352], [3.032, 6.834, -12.423], [1.964, 9.111, -12.335], [-4.781, 5.862, -12.34], [0.796, 2.859, -12.472], [-5.123, 10.032, -12.429], [-4.024, 12.225, -12.332], [0.327, 0.672, -12.507], [-2.57, 5.674, -12.334], [-2.799, 9.99, -12.321], [0.463, 11.608, -12.287], [0.823, 7.138, -12.264], [-1.386, 7.642, -12.209], [-1.806, 11.962, -11.888], [-5.868, 7.97, -11.23], [-5.809, 11.798, -10.774], [-1.674, 4.194, -10.732], [1.673, 6.143, -10.199], [-1.879, 1.878, -9.99], [-2.164, 13.634, -10.068], [-1.809, 10.534, -9.971], [-2.328, 6.403, -9.931], [-5.765, 9.755, -9.532], [0.123, 10.039, -8.554], [-4.206, 14.053, -8.693], [-0.185, 6.142, -8.569], [-4.239, 6.052, -8.488], [-3.699, 10.006, -8.38], [0.067, 1.933, -8.471], [0.026, 12.071, -7.105], [-4.044, 12.101, -7.124], [0.023, 8.055, -7.086], [-4.009, 15.966, -7.117], [-0.042, 4.06, -7.148], [-3.984, 7.994, -7.002], [-2.013, 12.06, -5.69], [-6.032, 8.027, -5.659], [1.978, 4.026, -5.703], [2.026, 8.02, -5.671], [-2.008, 4.018, -5.672], [-1.964, 8.014, -5.636], [-2.007, 10.037, -4.256], [-6.022, 6.022, -4.256], [-6.022, 10.037, -4.256], [2.007, 6.022, -4.256], [2.007, 10.037, -4.256], [-2.007, 6.022, -4.256], [0.0, 10.037, -2.844], [-4.015, 6.022, -2.844], [-4.015, 10.037, -2.844], [-4.015, 14.051, -2.844], [0.0, 2.007, -2.844], [0.0, 6.022, -2.844], [0.0, 12.044, -1.422], [-4.015, 8.029, -1.422], [-4.015, 12.044, -1.422], [0.0, 0.0, -1.422], [0.0, 4.015, -1.422], [0.0, 8.029, -1.422], [-2.007, 12.044, 0.0], [-6.022, 8.029, 0.0], [2.007, 4.015, 0.0], [2.007, 8.029, 0.0], [-2.007, 4.015, 0.0], [-2.007, 8.029, 0.0], [-2.007, 10.037, 1.411], [-6.022, 6.022, 1.411], [-6.022, 10.037, 1.411], [2.007, 6.022, 1.411], [2.007, 10.037, 1.411], [-2.007, 6.022, 1.411], [0.0, 10.037, 2.822], [-4.015, 6.022, 2.822], [-4.015, 10.037, 2.822], [-4.015, 14.051, 2.822], [0.0, 2.007, 2.822], [0.0, 6.022, 2.822], [0.0, 12.044, 4.245], [-4.015, 8.029, 4.245], [-4.015, 12.044, 4.245], [0.0, 0.0, 4.245], [0.0, 4.015, 4.245], [0.0, 8.029, 4.245], [-2.02, 12.036, 5.674], [-6.032, 7.988, 5.672], [2.009, 4.012, 5.696], [2.018, 8.062, 5.672], [-1.994, 4.016, 5.67], [-2.007, 8.025, 5.675], [-1.973, 6.014, 7.07], [-2.042, 10.034, 7.071], [-6.074, 9.985, 7.066], [2.066, 6.067, 7.07], [-1.989, 2.033, 7.103], [-2.031, 14.018, 7.109], [-3.987, 6.003, 8.464], [-0.027, 10.032, 8.467], [0.06, 6.026, 8.488], [-4.074, 10.008, 8.493], [-0.006, 1.959, 8.585], [-4.011, 14.092, 8.6], [-4.613, 12.026, 9.831], [0.594, 4.012, 9.832], [-0.004, 12.034, 9.917], [0.026, 8.003, 9.916], [-4.045, 8.026, 9.922], [-0.002, 0.011, 10.273], [2.005, 4.0, 11.821], [1.891, 8.347, 11.956], [-5.912, 7.682, 11.959], [-1.166, 2.406, 11.997], [-2.848, 13.616, 11.992], [-0.363, 8.773, 12.044], [-3.655, 7.261, 12.052], [-1.433, 6.775, 12.084], [-2.584, 9.26, 12.091], [-4.61, 5.176, 12.092], [0.599, 10.863, 12.096], [-6.968, 9.96, 12.086], [-3.738, 11.523, 12.094], [-0.286, 4.509, 12.097], [2.952, 6.073, 12.089], [1.428, 5.14, 13.862], [-5.449, 10.896, 13.866], [-3.392, 14.783, 13.893], [-0.622, 1.246, 13.9], [-1.775, 3.542, 13.915], [-2.232, 12.484, 13.905], [-0.971, 9.974, 13.941], [-3.046, 6.072, 13.952], [-4.18, 8.358, 13.96], [0.165, 7.676, 13.952], [0.004, 12.034, 13.949], [-6.404, 8.804, 13.927], [2.389, 7.226, 13.928], [-0.804, 5.612, 13.982], [-3.22, 10.421, 13.98], [1.994, 4.001, 15.765], [-0.41, 8.836, 15.847], [-2.818, 13.626, 15.786], [-1.19, 2.397, 15.805], [-3.608, 7.206, 15.874], [-1.381, 6.776, 15.867], [-3.802, 11.581, 15.856], [1.822, 8.382, 15.83], [-4.588, 5.157, 15.857], [-6.992, 9.955, 15.825], [-5.837, 7.648, 15.832], [-0.231, 4.461, 15.866], [-2.638, 9.266, 15.868], [2.979, 6.062, 15.819], [0.587, 10.882, 15.86], [2.401, 7.222, 17.72], [0.02, 12.042, 17.769], [-6.415, 8.798, 17.735], [-0.805, 5.622, 17.771], [-3.236, 10.416, 17.764], [-0.993, 10.004, 17.739], [-3.395, 14.785, 17.692], [-1.764, 3.554, 17.731], [-4.182, 8.35, 17.777], [1.423, 5.162, 17.69], [-5.464, 10.87, 17.681], [0.17, 7.678, 17.738], [-2.219, 12.458, 17.7], [-0.62, 1.243, 17.721], [-3.027, 6.073, 17.782], [-1.169, 2.422, 19.647], [-3.584, 7.218, 19.746], [1.967, 3.976, 19.576], [-0.435, 8.84, 19.631], [-2.812, 13.617, 19.581], [-4.571, 5.165, 19.654], [-6.993, 9.912, 19.621], [-1.359, 6.758, 19.682], [-3.816, 11.586, 19.615], [1.818, 8.413, 19.598], [2.979, 6.045, 19.585], [0.616, 10.884, 19.661], [-5.83, 7.618, 19.618], [-0.24, 4.49, 19.674], [-2.664, 9.296, 19.672]]}, "structure_relaxed_in_r2scan": {"lattice_angstrom": [[4.015, 8.029, 0.0], [-8.029, 8.029, 0.0], [2.126, 3.269, 35.746]], "species": ["Si", "Si", "Si", "Co", "Si", "Co", "Si", "Si", "Si", "Si", "Si", "Co", "Si", "Co", "Co", "Si", "Co", "Si", "Si", "Si", "Si", "Co", "Si", "Co", "Co", "Si", "Si", "Co", "Si", "Co", "As", "As", "As", "Al", "Al", "Al", "Al", "Al", "Al", "As", "As", "As", "As", "As", "As", "Ga", "Ga", "Ga", "Ga", "Ga", "Ga", "As", "As", "As", "As", "As", "As", "Al", "Al", "Al", "Al", "Al", "Al", "As", "As", "As", "As", "As", "As", "Ga", "Ga", "Ga", "Ga", "Ga", "Ga", "As", "As", "As", "As", "As", "As", "Al", "Al", "Al", "Al", "Al", "Al", "As", "As", "As", "As", "As", "As", "Ga", "Ga", "Ga", "Ga", "Ga", "Ga", "As", "As", "As", "As", "As", "As", "Al", "Al", "Al", "Al", "Al", "Al", "As", "As", "As", "As", "As", "As", "Ga", "Ga", "Ga", "Ga", "Ga", "Ga", "Co", "Si", "Si", "Co", "Co", "Co", "Co", "Si", "Si", "Si", "Si", "Si", "Si", "Si", "Si", "Si", "Si", "Si", "Si", "Si", "Si", "Si", "Si", "Si", "Si", "Co", "Co", "Co", "Co", "Co", "Co", "Co", "Co", "Co", "Co", "Si", "Si", "Si", "Si", "Si", "Si", "Si", "Si", "Si", "Si", "Co", "Co", "Co", "Co", "Co", "Si", "Si", "Si", "Si", "Si", "Si", "Si", "Si", "Si", "Si", "Co", "Co", "Co", "Co", "Co", "Si", "Si", "Si", "Si", "Si", "Si", "Si", "Si", "Si", "Si"], "cartesian_positions_angstrom": [[-4.378, 9.174, -14.332], [-3.077, 6.717, -14.258], [-3.533, 15.538, -14.366], [-5.345, 7.165, -14.151], [-0.67, 1.891, -14.274], [0.25, 3.996, -14.255], [1.3, 6.022, -14.228], [-1.974, 4.434, -14.22], [-5.549, 11.456, -14.257], [0.133, 8.328, -14.154], [-2.296, 13.12, -14.122], [-2.13, 8.781, -14.144], [-1.16, 10.816, -14.092], [1.106, 10.384, -14.085], [-4.529, 13.479, -14.169], [-0.3, 5.218, -12.432], [-3.707, 7.906, -12.325], [3.014, 6.832, -12.433], [1.983, 9.122, -12.332], [-4.778, 5.866, -12.329], [0.784, 2.858, -12.447], [-5.113, 10.036, -12.429], [-4.031, 12.22, -12.333], [0.3, 0.675, -12.506], [-2.562, 5.648, -12.334], [-2.809, 9.985, -12.314], [0.47, 11.603, -12.291], [0.818, 7.15, -12.273], [-1.393, 7.631, -12.207], [-1.804, 11.957, -11.902], [-5.873, 7.958, -11.2], [-5.802, 11.823, -10.764], [-1.671, 4.189, -10.703], [1.652, 6.142, -10.187], [-1.874, 1.87, -9.98], [-2.166, 13.604, -10.074], [-1.804, 10.561, -9.97], [-2.338, 6.425, -9.957], [-5.755, 9.757, -9.541], [0.117, 10.029, -8.549], [-4.206, 14.051, -8.689], [-0.203, 6.153, -8.561], [-4.238, 6.051, -8.495], [-3.688, 10.016, -8.381], [0.07, 1.93, -8.465], [0.034, 12.063, -7.11], [-4.045, 12.104, -7.118], [0.01, 8.063, -7.07], [-4.011, 15.963, -7.108], [-0.041, 4.064, -7.155], [-3.984, 7.996, -7.012], [-2.007, 12.061, -5.692], [-6.03, 8.031, -5.659], [1.974, 4.026, -5.7], [2.022, 8.021, -5.666], [-2.003, 4.017, -5.671], [-1.975, 8.015, -5.629], [-2.007, 10.037, -4.256], [-6.022, 6.022, -4.256], [-6.022, 10.037, -4.256], [2.007, 6.022, -4.256], [2.007, 10.037, -4.256], [-2.007, 6.022, -4.256], [0.0, 10.037, -2.844], [-4.015, 6.022, -2.844], [-4.015, 10.037, -2.844], [-4.015, 14.051, -2.844], [0.0, 2.007, -2.844], [0.0, 6.022, -2.844], [0.0, 12.044, -1.422], [-4.015, 8.029, -1.422], [-4.015, 12.044, -1.422], [0.0, 0.0, -1.422], [0.0, 4.015, -1.422], [0.0, 8.029, -1.422], [-2.007, 12.044, 0.0], [-6.022, 8.029, 0.0], [2.007, 4.015, 0.0], [2.007, 8.029, 0.0], [-2.007, 4.015, 0.0], [-2.007, 8.029, 0.0], [-2.007, 10.037, 1.411], [-6.022, 6.022, 1.411], [-6.022, 10.037, 1.411], [2.007, 6.022, 1.411], [2.007, 10.037, 1.411], [-2.007, 6.022, 1.411], [0.0, 10.037, 2.822], [-4.015, 6.022, 2.822], [-4.015, 10.037, 2.822], [-4.015, 14.051, 2.822], [0.0, 2.007, 2.822], [0.0, 6.022, 2.822], [0.0, 12.044, 4.245], [-4.015, 8.029, 4.245], [-4.015, 12.044, 4.245], [0.0, 0.0, 4.245], [0.0, 4.015, 4.245], [0.0, 8.029, 4.245], [-2.021, 12.034, 5.66], [-6.032, 7.987, 5.657], [2.008, 4.011, 5.691], [2.018, 8.064, 5.658], [-1.995, 4.018, 5.658], [-2.008, 8.026, 5.666], [-1.966, 6.013, 7.063], [-2.05, 10.036, 7.064], [-6.079, 9.979, 7.067], [2.069, 6.07, 7.067], [-1.982, 2.035, 7.089], [-2.034, 14.016, 7.092], [-3.992, 5.996, 8.441], [-0.023, 10.045, 8.44], [0.058, 6.046, 8.478], [-4.072, 9.992, 8.485], [-0.013, 1.956, 8.575], [-4.001, 14.093, 8.583], [-4.628, 12.015, 9.806], [0.614, 4.027, 9.805], [-0.003, 12.033, 9.903], [0.005, 8.037, 9.913], [-4.022, 7.996, 9.922], [-0.002, 0.002, 10.266], [2.004, 4.006, 11.811], [1.918, 8.35, 11.976], [-5.938, 7.688, 11.979], [-1.161, 2.416, 11.984], [-2.851, 13.618, 11.986], [-0.353, 8.763, 12.05], [-3.671, 7.269, 12.065], [-1.465, 6.78, 12.09], [-2.555, 9.248, 12.093], [-4.603, 5.181, 12.1], [0.595, 10.846, 12.094], [-6.973, 9.958, 12.094], [-3.731, 11.537, 12.094], [-0.291, 4.503, 12.093], [2.958, 6.079, 12.091], [1.423, 5.154, 13.869], [-5.443, 10.889, 13.87], [-3.379, 14.79, 13.907], [-0.628, 1.249, 13.909], [-1.777, 3.547, 13.912], [-2.229, 12.48, 13.906], [-0.963, 9.963, 13.951], [-3.056, 6.071, 13.964], [-4.193, 8.371, 13.983], [0.176, 7.656, 13.961], [0.005, 12.025, 13.944], [-6.415, 8.817, 13.936], [2.405, 7.225, 13.93], [-0.816, 5.611, 13.963], [-3.205, 10.421, 13.958], [2.006, 4.006, 15.777], [-0.395, 8.823, 15.858], [-2.812, 13.62, 15.797], [-1.182, 2.416, 15.815], [-3.622, 7.204, 15.894], [-1.388, 6.779, 15.857], [-3.792, 11.576, 15.85], [1.831, 8.402, 15.824], [-4.588, 5.157, 15.849], [-6.987, 9.97, 15.83], [-5.847, 7.648, 15.83], [-0.224, 4.468, 15.858], [-2.632, 9.252, 15.858], [2.982, 6.061, 15.818], [0.59, 10.866, 15.854], [2.413, 7.232, 17.709], [0.007, 12.034, 17.764], [-6.417, 8.805, 17.74], [-0.8, 5.626, 17.772], [-3.218, 10.418, 17.756], [-0.983, 9.998, 17.737], [-3.396, 14.798, 17.694], [-1.779, 3.576, 17.729], [-4.185, 8.368, 17.784], [1.431, 5.179, 17.699], [-5.452, 10.86, 17.687], [0.184, 7.659, 17.741], [-2.224, 12.462, 17.708], [-0.624, 1.247, 17.727], [-3.03, 6.054, 17.798], [-1.188, 2.432, 19.644], [-3.601, 7.215, 19.741], [1.99, 3.986, 19.586], [-0.428, 8.833, 19.624], [-2.824, 13.63, 19.581], [-4.584, 5.17, 19.652], [-7.0, 9.938, 19.636], [-1.369, 6.757, 19.688], [-3.802, 11.58, 19.61], [1.818, 8.418, 19.592], [2.964, 6.064, 19.595], [0.6, 10.877, 19.662], [-5.847, 7.632, 19.627], [-0.24, 4.479, 19.678], [-2.658, 9.278, 19.676]]}}, {"contact_face": "(100)", "contact_strains_percent": [6.8, 6.8], "area_angstrom2": 64.5, "formula": "Al16As36Co25Ga16Si40", "electron_barrier_eV": 1.04, "hole_barrier_eV": 0.7, "interface_energy_J_per_m2": 1.32, "k_mesh": [4, 4, 1], "largest_force_eV_per_angstrom": 0.04, "relaxation_settled": true, "thickest_mixed_layer_angstrom": 0.0, "contact_atoms": 65, "contact_atoms_over_3.6_angstrom_from_the_semiconductors": 48, "structure_from_the_learned_potential": {"lattice_angstrom": [[8.029, 0.0, 0.0], [0.0, 8.029, 0.0], [0.021, -0.009, 37.815]], "species": ["Co", "Co", "Co", "Co", "Si", "Si", "Si", "Si", "Si", "Si", "Si", "Si", "Co", "Co", "Co", "Co", "Co", "As", "As", "As", "As", "Al", "Al", "Al", "Al", "As", "As", "As", "As", "Ga", "Ga", "Ga", "Ga", "As", "As", "As", "As", "Al", "Al", "Al", "Al", "As", "As", "As", "As", "Ga", "Ga", "Ga", "Ga", "As", "As", "As", "As", "Al", "Al", "Al", "Al", "As", "As", "As", "As", "Ga", "Ga", "Ga", "Ga", "As", "As", "As", "As", "Al", "Al", "Al", "Al", "As", "As", "As", "As", "Ga", "Ga", "Ga", "Ga", "As", "As", "As", "As", "Co", "Co", "Co", "Co", "Si", "Si", "Si", "Si", "Si", "Si", "Si", "Si", "Co", "Co", "Co", "Co", "Si", "Si", "Si", "Si", "Si", "Si", "Si", "Si", "Co", "Co", "Co", "Co", "Si", "Si", "Si", "Si", "Si", "Si", "Si", "Si", "Co", "Co", "Co", "Co", "Si", "Si", "Si", "Si", "Si", "Si", "Si", "Si"], "cartesian_positions_angstrom": [[6.019, 6.025, -15.208], [6.022, 2.009, -15.167], [2.007, 2.007, -15.165], [2.005, 6.023, -15.123], [6.028, 7.944, -13.949], [6.028, 4.105, -13.947], [2.009, 8.032, -13.883], [2.014, 4.013, -13.883], [3.953, 2.015, -13.88], [0.062, 2.016, -13.879], [4.02, 6.026, -13.839], [-0.006, 6.028, -13.84], [7.984, 3.98, -12.714], [4.068, 0.047, -12.713], [7.98, 0.05, -12.713], [4.07, 3.977, -12.712], [6.022, 2.009, -12.66], [2.009, 4.025, -11.368], [2.007, 8.031, -11.369], [6.022, 7.993, -11.322], [6.028, 4.064, -11.324], [2.006, 2.016, -9.976], [2.008, 6.03, -9.974], [6.021, 2.015, -9.916], [6.023, 6.03, -9.835], [4.002, 2.011, -8.532], [0.011, 2.012, -8.531], [0.031, 6.026, -8.503], [3.985, 6.026, -8.504], [0.004, 4.007, -7.098], [0.004, 0.016, -7.098], [4.015, 0.016, -7.098], [4.015, 4.007, -7.098], [6.024, 0.001, -5.668], [6.024, 4.014, -5.667], [2.01, 0.002, -5.665], [2.01, 4.013, -5.665], [6.022, 6.022, -4.256], [6.022, 2.007, -4.256], [2.007, 6.022, -4.256], [2.007, 2.007, -4.256], [0.0, 6.022, -2.844], [0.0, 2.007, -2.844], [4.015, 6.022, -2.844], [4.015, 2.007, -2.844], [0.0, 0.0, -1.422], [0.0, 4.015, -1.422], [4.015, 0.0, -1.422], [4.015, 4.015, -1.422], [6.022, 0.0, 0.0], [6.022, 4.015, 0.0], [2.007, 0.0, 0.0], [2.007, 4.015, 0.0], [6.022, 6.022, 1.411], [6.022, 2.007, 1.411], [2.007, 6.022, 1.411], [2.007, 2.007, 1.411], [0.0, 6.022, 2.822], [0.0, 2.007, 2.822], [4.015, 6.022, 2.822], [4.015, 2.007, 2.822], [0.0, 0.0, 4.245], [0.0, 4.015, 4.245], [4.015, 0.0, 4.245], [4.015, 4.015, 4.245], [6.022, -0.004, 5.667], [6.022, 4.011, 5.667], [2.008, -0.004, 5.667], [2.008, 4.011, 5.667], [2.006, 2.003, 7.088], [2.006, 6.018, 7.088], [6.021, 2.003, 7.088], [6.021, 6.018, 7.088], [8.028, 2.0, 8.493], [8.028, 6.015, 8.493], [4.013, 2.0, 8.493], [4.013, 6.015, 8.493], [8.026, 4.007, 9.924], [4.011, 4.007, 9.924], [8.026, 8.022, 9.924], [4.011, 8.022, 9.924], [2.004, 8.013, 11.37], [2.004, 3.998, 11.37], [6.018, 3.998, 11.369], [6.018, 8.013, 11.369], [6.02, 6.002, 12.693], [6.02, 1.988, 12.693], [2.005, 6.002, 12.693], [2.005, 1.988, 12.693], [4.015, 6.021, 13.858], [4.015, 2.006, 13.858], [8.029, 2.006, 13.858], [8.029, 6.021, 13.858], [2.027, 3.996, 13.885], [6.042, 3.996, 13.884], [6.042, 8.01, 13.884], [2.027, 8.01, 13.885], [4.031, 4.01, 15.128], [0.016, 4.01, 15.128], [4.031, 8.024, 15.128], [0.016, 8.024, 15.128], [6.039, 4.01, 16.392], [6.039, 8.025, 16.392], [2.025, 4.011, 16.393], [2.025, 8.024, 16.393], [4.034, 6.016, 16.378], [4.035, 2.002, 16.376], [0.02, 6.017, 16.378], [0.019, 2.002, 16.376], [2.025, 2.0, 17.637], [2.025, 6.015, 17.636], [6.04, 2.0, 17.638], [6.04, 6.015, 17.64], [4.031, 2.001, 18.894], [4.033, 6.016, 18.899], [0.024, 2.001, 18.894], [0.022, 6.016, 18.899], [2.029, 4.008, 18.897], [2.029, 8.024, 18.897], [6.044, 4.01, 18.892], [6.044, 8.021, 18.892], [0.024, 8.021, 20.152], [0.024, 4.006, 20.152], [4.029, 8.021, 20.153], [4.029, 4.006, 20.152], [2.029, 8.006, 21.404], [2.029, 4.026, 21.405], [6.044, 8.059, 21.38], [6.044, 3.974, 21.381], [0.002, 2.0, 21.412], [0.047, 6.014, 21.427], [4.057, 2.0, 21.411], [4.01, 6.014, 21.427]]}, "structure_relaxed_in_r2scan": {"lattice_angstrom": [[8.029, 0.0, 0.0], [0.0, 8.029, 0.0], [0.024, -0.004, 37.76]], "species": ["Co", "Co", "Co", "Co", "Si", "Si", "Si", "Si", "Si", "Si", "Si", "Si", "Co", "Co", "Co", "Co", "Co", "As", "As", "As", "As", "Al", "Al", "Al", "Al", "As", "As", "As", "As", "Ga", "Ga", "Ga", "Ga", "As", "As", "As", "As", "Al", "Al", "Al", "Al", "As", "As", "As", "As", "Ga", "Ga", "Ga", "Ga", "As", "As", "As", "As", "Al", "Al", "Al", "Al", "As", "As", "As", "As", "Ga", "Ga", "Ga", "Ga", "As", "As", "As", "As", "Al", "Al", "Al", "Al", "As", "As", "As", "As", "Ga", "Ga", "Ga", "Ga", "As", "As", "As", "As", "Co", "Co", "Co", "Co", "Si", "Si", "Si", "Si", "Si", "Si", "Si", "Si", "Co", "Co", "Co", "Co", "Si", "Si", "Si", "Si", "Si", "Si", "Si", "Si", "Co", "Co", "Co", "Co", "Si", "Si", "Si", "Si", "Si", "Si", "Si", "Si", "Co", "Co", "Co", "Co", "Si", "Si", "Si", "Si", "Si", "Si", "Si", "Si"], "cartesian_positions_angstrom": [[6.02, 6.023, -15.198], [6.02, 2.009, -15.164], [2.006, 2.006, -15.111], [2.006, 6.021, -15.109], [6.023, 7.966, -13.951], [6.024, 4.079, -13.951], [2.008, 7.986, -13.87], [2.009, 4.054, -13.87], [3.988, 2.01, -13.872], [0.023, 2.012, -13.872], [4.032, 6.024, -13.839], [-0.02, 6.025, -13.839], [7.966, 3.973, -12.702], [4.078, 0.047, -12.703], [7.966, 0.049, -12.704], [4.079, 3.972, -12.703], [6.02, 2.007, -12.634], [2.008, 4.013, -11.39], [2.007, 8.034, -11.389], [6.022, 7.981, -11.328], [6.022, 4.066, -11.328], [2.009, 2.01, -10.007], [2.009, 6.024, -10.014], [6.024, 2.009, -9.935], [6.023, 6.023, -9.844], [3.998, 2.008, -8.543], [0.019, 2.008, -8.543], [0.04, 6.023, -8.518], [3.977, 6.023, -8.519], [0.006, 4.005, -7.101], [0.006, 0.011, -7.102], [4.011, 0.011, -7.102], [4.01, 4.006, -7.102], [6.023, 0.001, -5.682], [6.023, 4.014, -5.682], [2.008, 0.003, -5.673], [2.008, 4.013, -5.673], [6.022, 6.022, -4.256], [6.022, 2.007, -4.256], [2.007, 6.022, -4.256], [2.007, 2.007, -4.256], [0.0, 6.022, -2.844], [0.0, 2.007, -2.844], [4.015, 6.022, -2.844], [4.015, 2.007, -2.844], [0.0, 0.0, -1.422], [0.0, 4.015, -1.422], [4.015, 0.0, -1.422], [4.015, 4.015, -1.422], [6.022, 0.0, 0.0], [6.022, 4.015, 0.0], [2.007, 0.0, 0.0], [2.007, 4.015, 0.0], [6.022, 6.022, 1.411], [6.022, 2.007, 1.411], [2.007, 6.022, 1.411], [2.007, 2.007, 1.411], [0.0, 6.022, 2.822], [0.0, 2.007, 2.822], [4.015, 6.022, 2.822], [4.015, 2.007, 2.822], [0.0, 0.0, 4.245], [0.0, 4.015, 4.245], [4.015, 0.0, 4.245], [4.015, 4.015, 4.245], [6.022, -0.003, 5.676], [6.022, 4.011, 5.676], [2.007, -0.003, 5.676], [2.007, 4.011, 5.676], [2.007, 2.003, 7.106], [2.007, 6.018, 7.106], [6.022, 2.003, 7.107], [6.022, 6.018, 7.106], [8.03, 2.0, 8.534], [8.029, 6.015, 8.534], [4.014, 2.0, 8.534], [4.015, 6.015, 8.534], [8.026, 4.007, 9.974], [4.011, 4.007, 9.974], [8.026, 8.021, 9.974], [4.011, 8.021, 9.974], [2.005, 8.017, 11.385], [2.005, 4.011, 11.385], [6.02, 4.005, 11.385], [6.02, 8.023, 11.385], [6.019, 6.015, 12.681], [6.019, 2.0, 12.683], [2.004, 6.015, 12.686], [2.005, 2.0, 12.68], [4.016, 6.014, 13.838], [4.013, 1.999, 13.836], [8.032, 1.999, 13.836], [8.026, 6.014, 13.838], [2.025, 4.001, 13.878], [6.04, 4.008, 13.877], [6.04, 8.019, 13.877], [2.025, 8.026, 13.878], [4.029, 4.009, 15.117], [0.014, 4.009, 15.117], [4.029, 8.022, 15.117], [0.014, 8.021, 15.117], [6.033, 4.012, 16.368], [6.033, 8.02, 16.368], [2.018, 4.011, 16.37], [2.018, 8.022, 16.37], [4.041, 6.015, 16.344], [4.04, 2.001, 16.338], [0.023, 6.015, 16.344], [0.025, 2.001, 16.338], [2.032, 2.002, 17.605], [2.032, 6.017, 17.604], [6.047, 2.002, 17.597], [6.046, 6.016, 17.614], [4.038, 2.002, 18.86], [4.035, 6.016, 18.87], [0.021, 2.001, 18.86], [0.024, 6.016, 18.87], [2.031, 4.01, 18.871], [2.031, 8.023, 18.871], [6.046, 4.001, 18.863], [6.046, 8.031, 18.863], [0.032, 8.03, 20.12], [0.032, 4.003, 20.119], [4.031, 8.03, 20.119], [4.031, 4.002, 20.12], [2.031, 8.011, 21.374], [2.03, 4.023, 21.374], [6.045, 8.06, 21.339], [6.045, 3.979, 21.339], [0.011, 2.001, 21.379], [0.053, 6.016, 21.396], [4.049, 2.001, 21.379], [4.007, 6.015, 21.396]]}}, {"contact_face": "(100)", "contact_strains_percent": [-4.5, -4.5], "area_angstrom2": 64.5, "formula": "Al14As28Co25Ga15Si40", "electron_barrier_eV": 1.0, "hole_barrier_eV": 0.74, "interface_energy_J_per_m2": 1.85, "rough_electron_barriers_at_the_semiconductors_upper_and_lower_faces_from_the_field_in_its_middle_eV": [0.93, 1.07], "k_mesh": [4, 4, 1], "largest_force_eV_per_angstrom": 0.115, "relaxation_settled": true, "thickest_mixed_layer_angstrom": 0.0, "contact_atoms": 65, "contact_atoms_over_3.6_angstrom_from_the_semiconductors": 35, "structure_from_the_learned_potential": {"lattice_angstrom": [[8.029, 0.0, 0.0], [0.0, 8.029, 0.0], [-3.219, 3.007, 32.31]], "species": ["Co", "Co", "Co", "Co", "Co", "Si", "Si", "Si", "Si", "Si", "Si", "Si", "Si", "Si", "Si", "Co", "Co", "Co", "Co", "Co", "Al", "Al", "As", "As", "As", "As", "Ga", "Ga", "Ga", "Ga", "As", "As", "As", "As", "Al", "Al", "Al", "Al", "As", "As", "As", "As", "Ga", "Ga", "Ga", "Ga", "As", "As", "As", "As", "Al", "Al", "Al", "Al", "As", "As", "As", "As", "Ga", "Ga", "Ga", "Ga", "As", "As", "As", "As", "Al", "Al", "Al", "Al", "As", "As", "As", "As", "Ga", "Ga", "Ga", "Co", "Co", "Co", "Co", "Co", "Si", "Si", "Si", "Si", "Si", "Si", "Si", "Si", "Si", "Si", "Co", "Co", "Co", "Co", "Co", "Si", "Si", "Si", "Si", "Si", "Si", "Si", "Si", "Si", "Si", "Co", "Co", "Co", "Co", "Co", "Si", "Si", "Si", "Si", "Si", "Si", "Si", "Si", "Si", "Si"], "cartesian_positions_angstrom": [[1.614, 6.845, -13.243], [6.349, 5.17, -13.308], [0.023, 2.004, -13.222], [3.295, 3.454, -13.158], [4.735, 0.512, -13.142], [-0.034, 6.0, -12.018], [0.788, 0.395, -11.815], [7.222, 3.6, -11.87], [2.412, 5.184, -11.862], [5.586, 6.813, -11.882], [3.171, 7.69, -11.752], [4.84, 4.323, -11.751], [1.585, 2.823, -11.737], [6.449, 1.16, -11.756], [4.018, 1.988, -11.465], [3.999, 6.005, -10.524], [0.683, 4.581, -10.466], [7.293, 7.41, -10.462], [2.185, 1.255, -10.222], [5.859, 2.744, -10.239], [1.995, 6.895, -9.542], [6.009, 5.131, -9.546], [0.003, 2.012, -8.907], [4.024, 2.003, -8.738], [8.015, 6.025, -8.406], [4.009, 6.011, -8.204], [0.006, 3.788, -7.126], [8.032, 0.232, -7.123], [4.117, 0.154, -7.077], [3.919, 3.847, -7.069], [6.081, 0.023, -5.643], [5.998, 3.975, -5.702], [2.041, 0.041, -5.703], [1.952, 3.992, -5.642], [6.022, 6.022, -4.256], [6.022, 2.007, -4.256], [2.007, 6.022, -4.256], [2.007, 2.007, -4.256], [0.0, 6.022, -2.844], [0.0, 2.007, -2.844], [4.015, 6.022, -2.844], [4.015, 2.007, -2.844], [0.0, 0.0, -1.422], [0.0, 4.015, -1.422], [4.015, 0.0, -1.422], [4.015, 4.015, -1.422], [6.022, 0.0, 0.0], [6.022, 4.015, 0.0], [2.007, 0.0, 0.0], [2.007, 4.015, 0.0], [6.022, 6.022, 1.411], [6.022, 2.007, 1.411], [2.007, 6.022, 1.411], [2.007, 2.007, 1.411], [0.0, 6.022, 2.822], [0.0, 2.007, 2.822], [4.015, 6.022, 2.822], [4.015, 2.007, 2.822], [0.0, 0.0, 4.245], [0.0, 4.015, 4.245], [4.015, 0.0, 4.245], [4.015, 4.015, 4.245], [6.042, -0.06, 5.658], [6.024, 3.915, 5.655], [1.974, 0.037, 5.738], [2.016, 4.102, 5.654], [6.12, 5.932, 7.015], [1.879, 2.133, 7.058], [6.107, 1.903, 7.105], [2.027, 6.044, 7.175], [3.976, 2.078, 8.298], [4.162, 6.224, 8.597], [-0.011, 5.692, 8.544], [8.02, 2.22, 8.72], [7.282, 7.849, 9.39], [5.028, 4.08, 9.396], [3.002, 0.299, 9.841], [7.311, 4.101, 10.271], [5.229, 7.483, 10.568], [2.64, 5.994, 10.659], [3.864, 2.378, 10.682], [0.907, 0.99, 10.694], [6.396, 5.77, 11.598], [5.648, 3.331, 11.793], [0.834, 4.999, 11.746], [7.137, 0.18, 11.941], [3.238, 4.182, 11.986], [8.025, 2.63, 11.944], [1.56, 7.378, 12.134], [4.742, 0.979, 12.173], [4.023, 6.606, 12.255], [2.354, 1.781, 12.235], [7.847, 6.449, 13.297], [5.048, 4.964, 13.343], [6.402, 1.852, 13.378], [1.535, 3.503, 13.397], [3.153, 0.151, 13.598], [6.437, 5.795, 14.973], [3.254, 4.21, 14.678], [7.998, 2.594, 14.826], [4.8, 1.021, 14.895], [1.518, 7.347, 14.849], [2.328, 1.823, 14.873], [7.19, 0.167, 14.69], [4.087, 6.578, 14.873], [0.776, 4.985, 14.889], [5.609, 3.379, 14.923], [7.215, 4.166, 16.285], [3.911, 2.658, 16.268], [0.689, 0.934, 16.236], [5.701, 7.464, 16.287], [2.467, 5.731, 16.193], [4.033, 6.6, 17.626], [0.82, 4.981, 17.566], [5.586, 3.403, 17.656], [2.328, 1.809, 17.683], [7.248, 0.144, 17.817], [8.014, 2.59, 17.68], [4.787, 1.013, 17.651], [1.586, 7.357, 17.58], [6.445, 5.793, 17.695], [3.188, 4.213, 17.778]]}, "structure_relaxed_in_r2scan": {"lattice_angstrom": [[8.029, 0.0, 0.0], [0.0, 8.029, 0.0], [-3.233, 3.006, 32.263]], "species": ["Co", "Co", "Co", "Co", "Co", "Si", "Si", "Si", "Si", "Si", "Si", "Si", "Si", "Si", "Si", "Co", "Co", "Co", "Co", "Co", "Al", "Al", "As", "As", "As", "As", "Ga", "Ga", "Ga", "Ga", "As", "As", "As", "As", "Al", "Al", "Al", "Al", "As", "As", "As", "As", "Ga", "Ga", "Ga", "Ga", "As", "As", "As", "As", "Al", "Al", "Al", "Al", "As", "As", "As", "As", "Ga", "Ga", "Ga", "Ga", "As", "As", "As", "As", "Al", "Al", "Al", "Al", "As", "As", "As", "As", "Ga", "Ga", "Ga", "Co", "Co", "Co", "Co", "Co", "Si", "Si", "Si", "Si", "Si", "Si", "Si", "Si", "Si", "Si", "Co", "Co", "Co", "Co", "Co", "Si", "Si", "Si", "Si", "Si", "Si", "Si", "Si", "Si", "Si", "Co", "Co", "Co", "Co", "Co", "Si", "Si", "Si", "Si", "Si", "Si", "Si", "Si", "Si", "Si"], "cartesian_positions_angstrom": [[1.611, 6.822, -13.242], [6.367, 5.197, -13.258], [-0.002, 2.004, -13.192], [3.233, 3.543, -13.108], [4.816, 0.428, -13.096], [-0.019, 6.004, -11.986], [0.807, 0.389, -11.86], [7.207, 3.612, -11.876], [2.372, 5.204, -11.812], [5.643, 6.806, -11.799], [3.172, 7.678, -11.777], [4.846, 4.332, -11.755], [1.556, 2.846, -11.711], [6.478, 1.136, -11.698], [4.024, 1.988, -11.557], [4.001, 6.008, -10.515], [0.599, 4.591, -10.393], [7.418, 7.411, -10.384], [2.198, 1.225, -10.276], [5.85, 2.772, -10.268], [1.974, 6.793, -9.566], [6.032, 5.242, -9.552], [0.006, 2.016, -8.944], [4.017, 1.998, -8.79], [8.021, 6.018, -8.329], [4.001, 6.014, -8.182], [0.016, 3.76, -7.131], [8.017, 0.255, -7.138], [4.11, 0.181, -7.109], [3.917, 3.818, -7.109], [6.067, 0.024, -5.649], [5.995, 3.966, -5.719], [2.033, 0.047, -5.718], [1.965, 3.99, -5.644], [6.022, 6.022, -4.256], [6.022, 2.007, -4.256], [2.007, 6.022, -4.256], [2.007, 2.007, -4.256], [0.0, 6.022, -2.844], [0.0, 2.007, -2.844], [4.015, 6.022, -2.844], [4.015, 2.007, -2.844], [0.0, 0.0, -1.422], [0.0, 4.015, -1.422], [4.015, 0.0, -1.422], [4.015, 4.015, -1.422], [6.022, 0.0, 0.0], [6.022, 4.015, 0.0], [2.007, 0.0, 0.0], [2.007, 4.015, 0.0], [6.022, 6.022, 1.411], [6.022, 2.007, 1.411], [2.007, 6.022, 1.411], [2.007, 2.007, 1.411], [0.0, 6.022, 2.822], [0.0, 2.007, 2.822], [4.015, 6.022, 2.822], [4.015, 2.007, 2.822], [0.0, 0.0, 4.245], [0.0, 4.015, 4.245], [4.015, 0.0, 4.245], [4.015, 4.015, 4.245], [6.037, -0.051, 5.659], [6.029, 3.917, 5.652], [1.98, 0.03, 5.729], [2.02, 4.093, 5.66], [6.112, 5.935, 7.019], [1.872, 2.116, 7.082], [6.114, 1.913, 7.124], [2.039, 6.043, 7.184], [3.984, 2.07, 8.313], [4.163, 6.191, 8.616], [-0.0, 5.681, 8.519], [8.008, 2.218, 8.73], [7.332, 7.817, 9.409], [5.038, 4.056, 9.421], [2.998, 0.311, 9.898], [7.325, 4.114, 10.312], [5.229, 7.488, 10.562], [2.619, 5.995, 10.654], [3.834, 2.42, 10.708], [0.871, 1.023, 10.704], [6.39, 5.788, 11.578], [5.643, 3.351, 11.818], [0.844, 4.995, 11.794], [7.102, 0.192, 11.948], [3.246, 4.204, 12.012], [8.006, 2.642, 11.999], [1.515, 7.384, 12.126], [4.717, 0.988, 12.162], [4.0, 6.628, 12.244], [2.342, 1.771, 12.236], [7.78, 6.461, 13.291], [5.07, 5.015, 13.333], [6.381, 1.85, 13.384], [1.567, 3.492, 13.406], [3.12, 0.143, 13.581], [6.413, 5.805, 14.987], [3.266, 4.228, 14.707], [7.996, 2.605, 14.812], [4.782, 1.015, 14.865], [1.474, 7.347, 14.823], [2.334, 1.835, 14.866], [7.16, 0.184, 14.74], [4.03, 6.585, 14.883], [0.757, 5.001, 14.834], [5.625, 3.391, 14.909], [7.238, 4.198, 16.286], [3.947, 2.654, 16.235], [0.711, 0.953, 16.204], [5.63, 7.442, 16.27], [2.393, 5.749, 16.202], [3.987, 6.606, 17.624], [0.798, 4.991, 17.691], [5.593, 3.405, 17.646], [2.338, 1.803, 17.632], [7.22, 0.154, 17.726], [8.03, 2.594, 17.678], [4.763, 1.014, 17.618], [1.559, 7.38, 17.606], [6.414, 5.807, 17.706], [3.174, 4.207, 17.716]]}}], "notes_on_the_results": {"notes": ["in cells 1 and 3 the two interfaces together are rich in the semiconductor's anions, as the search could choose among a face's endings and add atoms; a real contact with fewer to draw on could have another barrier", "the search could add or remove atoms at the chemical potentials given, as if from a reservoir, and the interface energy includes what that gained; had the two crystals been their only source, with pure elements left over or the alloy's proportions shifted, the same cells would give 1.96 J/m², or less if those elements reacted in turn", "along (001) this ordered alloy is a stack of pure planes, and the search tried only three of each face's four endings, so which parent compound's layer meets the contact, and a surplus of up to a plane, may come from that limit or from only a slight preference"]}, "run_times": ["structure search with the learned potential PET-MAD, 5 runs (122 to 198 atoms): 473 to 1,260 s each on 16 vCPUs (AMD EPYC, Intel Xeon).", "r²SCAN relaxation in our DFT code, 4 runs (122 to 198 atoms): 166 to 339 s each on 16 vCPUs (AMD EPYC, Intel Xeon).", "r²SCAN single point in our DFT code (140 atoms): 468 s on 16 vCPUs (AMD EPYC).", "r²SCAN single point in our DFT code (198 atoms): 399 s on 60 vCPUs (Intel Xeon).", "r²SCAN single point in our DFT code, 2 runs (122 to 133 atoms): 177 to 286 s each on 16 vCPUs (Intel Xeon)."]}